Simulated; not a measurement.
{"formula": "LaPd2Sn", "space_group": "Pnma", "property": "plasma frequency and Fermi velocity", "method": {"name": "r²SCAN", "program": "The DFT code and BoltzTraP2 26.3.1", "known_error": "In our tests on 28 metals, its plasma frequencies missed the measured ones by 13% in the median and were mostly too high, most of all in the magnets Fe and FeSn, at 1.7 and 2.6 times the measured."}, "notes": ["BoltzTraP2 interpolated the bands from 1782 irreducible k-points. The sums over the Fermi surface are at 300 K, without spin–orbit coupling. The plasma frequency is Drude's, unscreened. All electrons are taken to have one mean free path λ, which isn't calculated. Correlations that make electrons heavier are left out."], "structure": {"cell": {"a": 7.866, "b": 7.116, "c": 6.352}, "sites": [["La", "4c", 0.0343, 0.25, 0.1741], ["Pd", "8d", 0.1757, 0.0515, 0.5727], ["Sn", "4c", 0.3776, 0.25, 0.8277]], "relaxed_in": "r²SCAN", "starting_structure": "a calculated one from the Alexandria database"}, "values": {"plasma_frequency_eV": 1.95, "rms_fermi_velocity_1e5_m_per_s": 3.2, "resistivity_times_mean_free_path_1e-16_ohm_m2": 45.9, "lowest_plasma_frequency_eV": 1.46, "highest_plasma_frequency_eV": 2.37, "resistivity_times_mean_free_path_along_best_axis_1e-16_ohm_m2": 29.7, "resistivity_times_mean_free_path_along_worst_axis_1e-16_ohm_m2": 76.0}, "ground_state": {"method": "r²SCAN", "program": "dft", "energy_above_hull_meV_per_atom": 0, "magnetic_order": "none"}, "notes_on_the_results": {"notes": ["The plasma frequency is 2.37 eV along b, 1.91 along a and 1.46 along c, with a root mean square of 1.95. On their own k-mesh, these sums have 0.32 states per eV and atom at the Fermi level.", "The resistivity times λ is 29.7 × 10⁻¹⁶ Ω m² along b, 54.2 along a and 76.0 along c, with a harmonic mean of 45.9."]}, "run_times": {"this_property": ["r²SCAN single point with band energies, 11 runs (16 atoms, 120 k-points): from 15 s (bands at 54 k-points) to 1.8 min (bands at 320 k-points) on 16 vCPUs, summing to 10 min.", "BoltzTraP2, band interpolation and Boltzmann transport, 5 runs (16 atoms): from 2 s (8 bands, 54 irreducible k-points) to 17 s (10 bands, 1,782 irreducible k-points) on 4 vCPUs (AMD EPYC), summing to 26 s.", "Together these used 2.7 vCPU-hours."]}}